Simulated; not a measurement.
{"formula": "TiBr3", "space_group": "P6_3/mcm", "property": "lattice thermal conductivity", "of": {"temperature_K": 600}, "method": {"name": "the phonons' Boltzmann equation with three-phonon, four-phonon and isotope scattering but none by spins, and wave-like tunnelling between branches, on forces from r²SCAN+U+rVV10", "program": "The DFT code, phono3py 4.13 and FourPhonon 1.3, with our own scripts for the force constants", "known_error": "In our test of r²SCAN+rVV10 near 300 K on 14 crystals of layers or chains, and none of molecules, it was typically a factor of 1.4 from the measured value, and mostly too high. None of those was a metal or a magnet, or held hydrogen."}, "notes": ["The conductivity is a mean over directions, for the perfect lattice as it is at 0 K, whether or not that survives to this temperature.", "The force constants were fitted to the forces in 40 randomly displaced supercells, with Born charges found by perturbation theory with PBEsol+U, on the crystal as relaxed in that, with a U of 4 eV on Ti.", "The strongest bonds set the cubic forces' share, which says little of a loosely held atom.", "The carriers' medians are weighted by the heat that each mode carries, and that of the free path needn't be the product of the other two. These medians follow whichever modes still carry the heat, so more scattering can raise them.", "Branches are counted from the lowest at each wavevector.", "The phonons' mesh has 1,331 wavevectors, and a listed mode's share of the heat is that of all its equivalent wavevectors together. The modes nearest Γ also stand for the longer waves that the mesh misses, so their shares, and those of the lowest frequencies, depend on the mesh. The four-phonon rates are sampled at random, so the lifetime and share of a mode that is scattered mostly that way can be far off.", "Tunnelling between branches is in the conductivity, and is left out of the shares of the heat and of the medians.", "The heat capacity and the diffusivity too are the vibrations' alone.", "Wavevectors q are in the reciprocal axes of the conventional cell.", "The remaining notes are on the crystal's structure and ground state.", "In our tests on five chlorides and bromides, the gap in r²SCAN with a U was up to 1.5 eV too narrow.", "r²SCAN+U+rVV10 can choose the wrong magnetic order, or give one to a crystal that really has none.", "A U can give moments to a compound with one d electron that really has none, as it does the metal SrVO₃, and VO₂, whose ions really pair."], "caution": "Some of these results are doubtful; see the notes after them.", "structure": {"cell": {"a": 6.584, "c": 6.174}, "sites": [["Ti", "2b", 0, 0, 0], ["Br", "6g", 0.315, 0, 0.25]], "relaxed_in": "r²SCAN+U+rVV10 (U = 1.4 eV on Ti)", "starting_structure": "a calculated one from the Materials Cloud three-dimensional crystals database, as copied in the data set Massive Atomic Diversity"}, "values": {"conductivity_W_per_m_K": 1.6, "conductivity_by_axis_W_per_m_K": {"a": null, "b": null, "c": 4.1}, "isotopically_pure_conductivity_W_per_m_K": 1.6, "conductivity_in_100_nm_grains_W_per_m_K": 1.4, "frequency_below_which_heat_is_carried_in_100_nm_grains_cm-1": {"50%": 65, "90%": 228}, "percent_of_heat_by_the_lowest_three_branches_in_100_nm_grains": 38, "lattice_thermal_diffusivity_mm2_per_s": 1.1, "isochoric_heat_capacity_MJ_per_m3_K": 1.41, "heat_carriers": {"median_free_path_nm": 7.8, "median_speed_km_per_s": 2.4, "median_lifetime_ps": 3.3, "percent_of_heat_capacity_that_carries_half_the_heat": 4.1}, "frequency_below_which_heat_is_carried_cm-1": {"50%": 57, "90%": 221}, "percent_of_heat_by_frequency_cm-1": {"0 to 25": 19, "25 to 50": 24, "50 to 75": 22, "75 to 100": 11, "100 to 125": 6, "125 to 150": 3, "150 to 175": 1, "175 to 200": 1, "200 to 225": 3, "225 to 250": 5, "over 250": 4}, "percent_of_heat_by_branch": {"1": 12, "2": 12, "3": 18, "4": 9, "5": 2, "6": 4, "7 to 24": 43}, "modes_that_carry_the_most_heat": [{"branch": 3, "at": "q = (1/11, 0, 1/11)", "equivalent_wavevectors": 12, "frequency_cm-1": 20, "speed_km_per_s": 3.6, "lifetime_ps": 21, "percent_of_heat": 4.5}, {"branch": 3, "at": "q = (1/11, 0, 2/11)", "equivalent_wavevectors": 12, "frequency_cm-1": 38, "speed_km_per_s": 3.7, "lifetime_ps": 11, "percent_of_heat": 2.0}, {"branch": 2, "at": "q = (2/11, 1/11, 1/11)", "equivalent_wavevectors": 24, "frequency_cm-1": 23, "speed_km_per_s": 2.8, "lifetime_ps": 9.5, "percent_of_heat": 1.8}, {"branch": 3, "at": "q = (0, 0, 1/11)", "equivalent_wavevectors": 2, "frequency_cm-1": 19, "speed_km_per_s": 3.9, "lifetime_ps": 30, "percent_of_heat": 1.5}, {"branch": 1, "at": "q = (1/11, 0, 0)", "equivalent_wavevectors": 6, "frequency_cm-1": 6, "speed_km_per_s": 1.1, "lifetime_ps": 98, "percent_of_heat": 1.1}, {"branch": 3, "at": "q = (2/11, 0, 2/11)", "equivalent_wavevectors": 12, "frequency_cm-1": 39, "speed_km_per_s": 3.4, "lifetime_ps": 6.9, "percent_of_heat": 1.0}, {"branch": 3, "at": "q = (2/11, 1/11, 2/11)", "equivalent_wavevectors": 24, "frequency_cm-1": 40, "speed_km_per_s": 3.2, "lifetime_ps": 3.8, "percent_of_heat": 1.0}, {"branch": 4, "at": "q = (2/11, 1/11, 3/11)", "equivalent_wavevectors": 24, "frequency_cm-1": 57, "speed_km_per_s": 3.3, "lifetime_ps": 3.6, "percent_of_heat": 1.0}], "heat_capacity_weighted_anharmonic_linewidth_percent_of_frequency": 6.7, "cubic_forces_at_classical_thermal_displacements_percent_of_harmonic": 27, "four_phonon_percent_of_heat_carrying_phonons_scattering": 35, "tunnelling_percent_of_conductivity": 7}, "ground_state": {"method": "r²SCAN+U+rVV10", "program": "dft", "energy_above_hull_meV_per_atom": 20, "magnetic_order": "antiferromagnetic"}, "notes_on_the_results": {"notes": ["The lowest value by direction isn't settled, since much of it is tunnelling between modes, which this method overestimates across weakly bound layers or chains. So only the highest counts as a value.", "The forces are those of the antiferromagnetic state that was calculated, at 0 K. Its spins or orbitals then have less symmetry than the crystal, so the fit averages the force constants over their domains, and misses the harmonic forces by 1.5%. Heat that the spins carry is left out, and so is their scattering of phonons. That scattering would lower the lattice's part, above all where the spins are disordered. In our test at 300 K, MnF₂, MnO and MnTe, and NiO and Fe₂O₃ with a U, came out at 0.7 to 1.4 times their measured conductivities, but Cr₂O₃ at 3.4 times.", "The conductivity would be 71% higher without four-phonon scattering, and 1% lower in the relaxation-time approximation. The rise without four-phonon scattering is more than those collisions' share suggests, partly since it rests on modes with little other scattering, which are sampled coarsely.", "Our own correction for the longest sound waves, which phono3py's mesh samples poorly, gives 4% of the conductivity.", "The grains' walls are taken to scatter every phonon. The conductivity in grains includes 0.11 W/(m K) of tunnelling, which was calculated again with the walls' scattering added to the modes' widths.", "Tunnelling isn't calculated again for the mean values without four-phonon scattering and with one isotope of each element, but is held at 0.11 W/(m K).", "By the fitted force constants, the lowest optical mode at Γ is 49 cm⁻¹, moving the atoms mostly perpendicular to c, with 100% of its kinetic energy on Br; and the lowest mode of the waves that double the cell, at M, is 21 cm⁻¹, moving the atoms mostly along c, with 83% of its kinetic energy on Br and 17% on Ti. Under 40 cm⁻¹ the fit can be off by tens of cm⁻¹, and can hide a weak instability. A mode can be low because its atoms are heavy, so these shares needn't show which atom is held most loosely.", "At 600 K its phonons are strongly damped. Heat then also shifts their frequencies, which is left out, and can change the value by a third or more.", "A separate calculation of its harmonic spectrum, by frozen waves, found no imaginary mode at its own wavevectors.", "The remaining notes are on the crystal's structure and ground state.", "The crystal lies 20 meV per atom above another structure of this formula, a measured one (COD 1535702) in space group P-1."]}, "run_times": {"this_property": ["Drawing of randomly displaced supercells: 1 s on 4 vCPUs (AMD EPYC).", "r²SCAN+U+rVV10 single point, 44 runs (spin-polarised): from 38 s (48 atoms, 6 k-points) to 4.0 min (80 atoms, 2×2×2 k-mesh) on 16 vCPUs (AMD EPYC), summing to 61 min.", "PBEsol+U single point, 4 runs (16 atoms, spin-polarised): from 5 s (12 k-points, light settings) to 7 s (24 k-points) on 4 vCPUs (AMD EPYC), summing to 24 s.", "PBEsol+U search for the lowest filling of the orbitals, 2 runs (16 atoms, 8 k-points, spin-polarised, light settings): 4 to 36 s each on 4 vCPUs (AMD EPYC).", "PBEsol+U relaxation, 2 runs (16 atoms, spin-polarised): 12 s (72 k-points, 2 steps) and 16 s (24 k-points, 7 steps) on 16 vCPUs (AMD EPYC).", "PBEsol+U single point with band energies, 3 runs (16 atoms, 72 k-points, spin-polarised): from 8 s (bands at 8 k-points) to 23 s (bands at 58 k-points) on 16 vCPUs (AMD EPYC), summing to 48 s.", "PBEsol+U DFPT permittivity and Born charges with their ground state (16 atoms, 36 k-points, further k-points of its own for the field's response, spin-polarised): 62 s on 16 vCPUs (AMD EPYC).", "phono3py and FourPhonon, phonon Boltzmann transport with three-phonon scattering and randomly sampled four-phonon processes, after a fit of force constants to given forces (8 atoms, 1,331 three-phonon q-points): 4.2 min on 16 vCPUs (AMD EPYC).", "Together these used 18 vCPU-hours."]}}